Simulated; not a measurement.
{"formula": "ZrCo3As2", "space_group": "C2/m", "property": "relaxed structure and formation energy", "method": {"name": "r²SCAN", "program": "dft", "known_error": "On magnetic metals in our tests, it missed measured formation enthalpies by 0.08 eV per atom and volumes by 2% on average. Its competing phases and elements may have used any of our builds. Put on one zero, their energies agreed within 0.13 meV per atom in nine of ten, but about one magnetic run in fifty ended in another state."}, "notes": ["A learned potential took the relaxation's first steps, and DFT finished it. No distortion of lower symmetry was looked for, except any that an order of spins or orbitals brings, so the crystal may be unstable against one.", "The hull is built from a list of measured and predicted phases of these elements, in the same method. Most of those were relaxed by a learned potential and then loosely by DFT, which in a few left the potential's cell as it was.", "In our tests the cohesive energies of 22 transition metals missed by 0.4 eV per atom on average, and a compound carries its elements' errors in proportion.", "The states at the Fermi level are averaged over about 0.1 eV.", "A label such as Zr1 counts that element's sites, in the structure's order.", "The formation energy is relative to ω-Zr (lower in r²SCAN than its usual form), ferromagnetic fcc Co (lower in r²SCAN than its usual form) and black As (not its usual form).", "Our list of phases has no other structure of this formula, so none was compared.", "r²SCAN puts the magnetic metals Cr, Fe and Co too low in energy beside many of their compounds, so one that has been made can seem unstable, most of all where that element is among its competing phases. In our tests, the formation energies of CoSb, Co₂P, Zr₂Co, HfCo₂, FeGe, FeSi and Cr₃Si lay about 0.1 to 0.2 eV per atom above measured ones, but those of Pt's alloys with Cr or Fe (CrPt₃, FePt, FePt₃ and Fe₃Pt) lay about as far below.", "r²SCAN can give a metal moments that are too large, or that the real one lacks, and can choose the wrong order."], "structure": {"cell": {"a": 15.115, "b": 3.711, "c": 9.149, "beta": 107.61}, "sites": [["Zr", "2a", 0, 0, 0], ["Zr", "4i", 0.1543, 0, 0.6925], ["Co", "2d", 0, 0.5, 0.5], ["Co", "4i", 0.0405, 0, 0.3348], ["Co", "4i", 0.215, 0, 0.39], ["Co", "4i", 0.3194, 0, 0.0322], ["Co", "4i", 0.3835, 0, 0.8017], ["As", "4i", 0.1979, 0, 0.1326], ["As", "4i", 0.3602, 0, 0.5437], ["As", "4i", 0.4595, 0, 0.2145]], "relaxed_in": "r²SCAN", "before_relaxation": {"source": "a calculated one from the Alexandria database", "space_group": "C2/m", "cell": {"a": 15.269, "b": 3.715, "c": 9.221, "beta": 107.64}, "sites": [["Zr", "2a", 0, 0, 0], ["Zr", "4i", 0.154, 0, 0.6931], ["Co", "2d", 0, 0.5, 0.5], ["Co", "4i", 0.0406, 0, 0.3351], ["Co", "4i", 0.2155, 0, 0.3903], ["Co", "4i", 0.3191, 0, 0.0325], ["Co", "4i", 0.3846, 0, 0.8011], ["As", "4i", 0.1969, 0, 0.1322], ["As", "4i", 0.3603, 0, 0.5434], ["As", "4i", 0.4587, 0, 0.214]]}}, "values": {"formation_energy_eV_per_atom": -0.463, "energy_above_hull_meV_per_atom": 52, "cohesive_energy_eV_per_atom": 4.73, "band_gap_eV": 0.0, "states_at_fermi_level_per_eV_per_atom": 0.38, "unenhanced_sommerfeld_coefficient_mJ_per_K2_per_mol_of_atoms": 0.89, "density_g_per_cm3": 8.51, "volume_Å3_per_atom": 13.59, "magnetic_order": "ferrimagnetic", "kind_of_order_is_decided_in_this_method": true, "net_moment_μB_per_formula_unit": 0.86, "dimensions_of_bonding": 3, "is_polar": false, "nearest_neighbours_Å": {"Co–As": 2.22, "Zr–As": 2.81, "Zr–Co": 2.81}, "neighbours": {"Zr1": "6 Co (4 at 2.81 and 2 at 2.94 Å), 6 As (2 at 2.87 and 4 at 2.90 Å) and 2 Zr at 3.71 Å [ZrAs₆ octahedron, angles 80 to 100°; 4 more Co at 3.39 Å]", "Zr2": "6 As (2 at 2.81, 2 at 2.83 and 2 at 2.97 Å), 11 Co at 2.88 to 3.35 Å and 2 Zr at 3.71 Å [ZrAs₆ trigonal prism; 1 more As at 3.76 Å]", "Co1": "4 As (2 at 2.27 and 2 at 2.50 Å), 4 Co at 2.58 Å and 4 Zr at 3.08 Å", "Co2": "4 As (2 at 2.31 and 2 at 2.43 Å), 5 Co (1 at 2.53, 2 at 2.58 and 2 at 2.68 Å) and 3 Zr (1 at 2.88, 1 at 2.94 and 1 at 3.20 Å)", "Co3": "4 As (1 at 2.22, 1 at 2.29 and 2 at 2.35 Å), 5 Co (1 at 2.53, 2 at 2.68 and 2 at 2.71 Å) and 3 Zr (2 at 2.97 and 1 at 3.17 Å) [CoAs₄ tetrahedron, angles 104 to 116°]", "Co4": "4 As (1 at 2.26, 1 at 2.29 and 2 at 2.36 Å), 3 Co (1 at 2.57 and 2 at 2.73 Å) and 2 Zr at 3.06 Å [CoAs₄ tetrahedron, angles 104 to 113°]", "Co5": "4 As (1 at 2.28, 2 at 2.40 and 1 at 2.42 Å), 5 Co (1 at 2.57 and 4 at 2.68 Å) and 3 Zr (2 at 2.81 and 1 at 3.30 Å)", "As1": "6 Co (2 at 2.29, 2 at 2.36 and 2 at 2.40 Å) and 3 Zr (1 at 2.87 and 2 at 2.97 Å)", "As2": "7 Co at 2.22 to 2.43 Å and 2 Zr at 2.81 Å", "As3": "5 Co at 2.26 to 2.50 Å and 4 Zr (2 at 2.83 and 2 at 2.90 Å)"}, "lowest_mixture_of_other_formulas": [{"formula": "ZrCoAs", "space_group": "F-43m", "share_of_atoms": 0.5, "formation_energy_eV_per_atom": -0.89, "structure_is_by_analogy": true}, {"formula": "CoAs2", "space_group": "P2_1/c", "share_of_atoms": 0.25, "formation_energy_eV_per_atom": -0.277, "structure_is_from": "the Materials Project"}, {"formula": "Co", "share_of_atoms": 0.25}], "energy_above_that_mixture_meV_per_atom": 52}, "notes_on_the_results": {"notes": ["Through its 6 As, Zr1 shares edges with 4 Zr and 10 Co, and corners with 8 Zr (Zr–As–Zr 138 to 154°) and 12 Co. Through its 6 As, Zr2 shares faces with 2 Zr, edges with 1 Zr and 11 Co, and corners with 4 Zr (Zr–As–Zr 138 to 154°) and 14 Co. Through its 4 As, each Co shares edges with 3 to 5 Zr and 3 to 7 Co, and corners with 3 to 6 Zr and 6 to 13 Co (Co–As–Co 101 to 143°).", "The relaxed crystal is itself among the listed phases, one from Alexandria."]}, "run_times": {"relaxation_and_ground_state": ["The learned potential PET-OMat, first guess at the structure, which DFT may not use (18 atoms): 10 s on 4 vCPUs (AMD EPYC).", "r²SCAN single point, with its SCF unconverged (18 atoms, 36 k-points, spin-polarised): 6.5 min on 4 vCPUs (Intel Xeon).", "r²SCAN single point, with its SCF unconverged (36 atoms, 144 k-points, spin-polarised, light settings): 9.7 min on 16 vCPUs (Intel Xeon).", "r²SCAN single point, 2 runs (spin-polarised): 1.7 min (36 atoms, 144 k-points, light settings) and 2.7 min (18 atoms, 36 k-points) on 16 vCPUs.", "r²SCAN single point, 2 runs (spin-polarised, light settings): 5.1 min (18 atoms, 225 k-points) and 18 min (36 atoms, 144 k-points) on 32 vCPUs (Intel Xeon).", "r²SCAN relaxation, 2 runs (spin-polarised, 5 steps): 39 s (18 atoms, 180 k-points) and 10 min (36 atoms, 90 k-points) on 16 vCPUs.", "r²SCAN single point, 60 runs: from 8 s (18 atoms, 225 k-points, light settings) to 3.8 min (36 atoms, 144 k-points, spin-polarised, light settings) on 16 vCPUs, summing to 72 min.", "r²SCAN single point with band energies (18 atoms, 432 k-points, bands at 282 k-points, spin-polarised): 90 s on 16 vCPUs (AMD EPYC).", "Together these used 39 vCPU-hours."]}}